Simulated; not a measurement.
{"formula": "AgIn2Ga", "space_group": "Amm2", "property": "relaxed structure and formation energy", "method": {"name": "r²SCAN", "program": "dft", "known_error": "On alloys and other crystals with few anions or none in our tests, it missed measured formation enthalpies by 0.05 eV per atom and volumes by 1.5% on average. Its competing phases and elements may have used any of our builds. Put on one zero, their energies agreed within 0.13 meV per atom in nine of ten, but about one magnetic run in fifty ended in another state."}, "notes": ["The hull is built from a list of measured and predicted phases of these elements, in the same method. Most of those were relaxed by a learned potential and then loosely by DFT, which in a few left the potential's cell as it was.", "In our tests the cohesive energies of 22 transition metals missed by 0.4 eV per atom on average, and a compound carries its elements' errors in proportion.", "The states at the Fermi level are averaged over about 0.1 eV.", "A label such as In1 counts that element's sites, in the structure's order.", "The formation energy is relative to fcc Ag, tetragonal In and α-Ga.", "Our list of phases has no other structure of this formula, so none was compared."], "caution": "Some of these results are doubtful; see the notes after them.", "structure": {"cell": {"a": 4.3, "b": 4.091, "c": 9.995}, "sites": [["Ag", "2a", 0, 0, 0], ["In", "2a", 0, 0, 0.2797], ["In", "2b", 0.5, 0, 0.5603], ["Ga", "2b", 0.5, 0, 0.8382]], "relaxed_in": "r²SCAN", "before_relaxation": {"source": "a calculated one from the Alexandria database", "space_group": "Amm2", "cell": {"a": 4.642, "b": 3.589, "c": 10.86}, "sites": [["Ag", "2a", 0, 0, 0], ["In", "2a", 0, 0, 0.2688], ["In", "2b", 0.5, 0, 0.5806], ["Ga", "2b", 0.5, 0, 0.8493]]}}, "values": {"formation_energy_eV_per_atom": 0.026, "energy_above_hull_meV_per_atom": 75, "cohesive_energy_eV_per_atom": 2.6, "band_gap_eV": 0.0, "states_at_fermi_level_per_eV_per_atom": 0.37, "unenhanced_sommerfeld_coefficient_mJ_per_K2_per_mol_of_atoms": 0.87, "density_g_per_cm3": 7.69, "volume_Å3_per_atom": 21.98, "magnetic_order": "none", "dimensions_of_bonding": 3, "is_polar": true, "nearest_neighbours_Å": {"Ag–Ga": 2.69, "In–Ga": 2.78, "Ag–In": 2.8}, "neighbours": {"Ag": "2 Ga at 2.69 Å and 7 In (1 at 2.80, 2 at 3.01 and 4 at 3.03 Å)", "In1": "3 Ag (1 at 2.80 and 2 at 3.01 Å) and 4 Ga at 3.02 Å", "In2": "3 Ga (1 at 2.78 and 2 at 3.02 Å) and 4 Ag at 3.03 Å", "Ga": "2 Ag at 2.69 Å and 7 In (1 at 2.78 and 6 at 3.02 Å)"}, "shortest_distances_of_other_pairs_Å": {"In–In": 3.53}, "lowest_mixture_of_other_formulas": [{"formula": "AgIn2", "space_group": "Fm-3m", "share_of_atoms": 0.75, "formation_energy_eV_per_atom": -0.066, "structure_is_by_analogy": true}, {"formula": "Ga", "share_of_atoms": 0.25}], "energy_above_that_mixture_meV_per_atom": 75}, "notes_on_the_results": {"notes": ["DFT reaches this structure both by itself and after a learned potential has taken the relaxation's first steps. No distortion of lower symmetry was looked for, except any that an order of spins or orbitals brings, so the crystal may be unstable against one.", "The crystal's relaxation moved far from the starting structure.", "The AgIn₂ in the mixture lies 19 meV per atom below a measured form, which is in space group I4/mcm (COD 1509415).", "No moments survive from a start with parallel spins."]}, "run_times": {"relaxation_and_ground_state": ["The learned potential PET-MAD, first guess at the structure, which DFT may not use (4 atoms): 26 s on 4 vCPUs (Intel Xeon).", "r²SCAN single point, 4 runs (4 atoms): from 6 s (420 k-points, light settings) to 10 s (420 k-points, spin-polarised, light settings) on 4 vCPUs (AMD EPYC), summing to 32 s.", "r²SCAN relaxation, 5 runs (4 atoms): from 9 s (162 k-points, 2 steps) to 25 s (480 k-points, 11 steps) on 4 vCPUs (AMD EPYC), summing to 92 s.", "r²SCAN relaxation (4 atoms, 2,352 k-points, 7 steps): 24 s on 16 vCPUs (AMD EPYC).", "r²SCAN single point with band energies (4 atoms, 480 k-points, bands at 418 k-points): 17 s on 4 vCPUs (AMD EPYC).", "Together these used 18 vCPU-minutes."]}}